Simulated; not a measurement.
{"material": "Pt(111) on TaN-ended Ta₂N(10−11) (ε-Fe₂N structure)", "family": "metal films on ceramics with which they would react", "design": {"metal": "Pt(111)", "substrate": "Ta2N(10-11):TaN"}, "interface": "Pt(111) on TaN-ended Ta₂N(10−11) (ε-Fe₂N structure)", "metal_structure": "fcc", "model": "A clean film on a clean face, at 0 K. It is strained to a common cell with at least six of its atoms to a layer, and never to a smaller one or a multiple of that, even where the two lattices match, so it usually meets the face at many different sites. The work of adhesion is the work to part them, or twice the metal's surface energy if that is less. The contact angle follows from it by the Young–Dupré equation.", "method": "r²SCAN+rVV10 with PAW at 450 eV, in the DFT code. The learned potential PET-MAD searched for the face's reconstruction and the film's placing, and DFT relaxed the lowest that it found, with the ceramic's lower half held and the film's outer layers rigid. There is no dipole correction. Each material's crystal and surface energy, and an insulator's band edges, were calculated once beforehand, and aren't among this design's timed runs.", "check_against_measurements": {"summary": "This method failed its check. On 45 pairs that would react, changes in the work of adhesion were 1.3 J/m² from those of liquid drops, mostly read at second hand, where 0.45 was allowed and predicting none gives 0.94. Under half of the large changes had the right sign. The drops' works were divided by 0.78, for temperature. A real drop lies on the products of its reaction, while this film lies on the unreacted crystal. The angle was not scored, and the height and any barrier are unchecked.", "properties": {}}, "warnings": ["This face's ending names its highest atoms, or an ionic crystal's highest cation, which needn't make up its whole outer plane."], "work_of_adhesion_J_per_m2": 3.79, "work_to_part_J_per_m2": 3.79, "work_to_part_before_sides_relax_J_per_m2": 4.88, "work_to_part_by_PET_MAD_J_per_m2": 3.18, "given_back_as_sides_relax_J_per_m2": {"film": 0.34, "ceramic": 0.75}, "contact_angle_degrees": 37, "metal_surface_energy_J_per_m2": 2.1, "ceramic_surface_energy_mean_of_both_faces_J_per_m2": 3.28, "first_layer_above_highest_ceramic_atom_angstrom": 1.93, "first_layer_to_nearest_ceramic_atom": {"Pt–Ta": {"least_angstrom": 2.43, "mean_angstrom": 2.68, "film_atoms": 16, "film_atoms_near_the_least": 13, "near_means_within_angstrom": 0.35}, "Pt–N": {"least_angstrom": 2.24, "mean_angstrom": 3.01, "film_atoms": 16, "film_atoms_near_the_least": 2, "near_means_within_angstrom": 0.35}}, "in_the_top_angstrom_of_a_cell_of_the_bare_face": "2 N and 2 Ta", "area_angstrom2": 106.4, "film_principal_strains": [0.0254, -0.0284], "angle_as_laid_between_film_shortest_in_plane_bond_and_face_shortest_repeat_degrees": 8.5, "k_mesh": [4, 2, 1], "crystals": ["Ta₂N is indexed in P-31m, with a = 5.279 Å, c = 4.921 Å, as DFT relaxed it. It started from the Materials Project's entry mp-1079438, which PET-MAD relaxed first."], "structure_relaxed_by_PET_MAD": {"cell_angstrom": [[-5.286, 4.913, 0.0], [-11.078, -9.826, 0.0], [0.0, 0.0, 29.137]], "elements": ["Ta", "Ta", "Ta", "Ta", "Ta", "Ta", "Ta", "Ta", "Ta", "N", "N", "N", "Ta", "Ta", "Ta", "N", "N", "N", "Ta", "Ta", "Ta", "N", "N", "N", "Ta", "Ta", "Ta", "Ta", "Ta", "Ta", "Ta", "Ta", "Ta", "Ta", "Ta", "Ta", "N", "N", "N", "Ta", "Ta", "Ta", "N", "N", "N", "Ta", "Ta", "Ta", "N", "N", "N", "Ta", "Ta", "Ta", "Ta", "Ta", "Ta", "Ta", "Ta", "Ta", "Ta", "Ta", "Ta", "N", "N", "N", "Ta", "Ta", "Ta", "N", "N", "N", "Ta", "Ta", "Ta", "N", "N", "N", "Ta", "Ta", "Ta", "Pt", "Pt", "Pt", "Pt", "Pt", "Pt", "Pt", "Pt", "Pt", "Pt", "Pt", "Pt", "Pt", "Pt", "Pt", "Pt", "Pt", "Pt", "Pt", "Pt", "Pt", "Pt", "Pt", "Pt", "Pt", "Pt", "Pt", "Pt", "Pt", "Pt", "Pt", "Pt", "Pt", "Pt", "Pt", "Pt", "Pt", "Pt", "Pt", "Pt", "Pt", "Pt", "Pt", "Pt", "Pt", "Pt", "Pt", "Pt", "Pt", "Pt", "Pt", "Pt", "Pt", "Pt", "Pt", "Pt", "Pt", "Pt", "Pt", "Pt", "Pt", "Pt", "Pt", "Pt"], "positions_angstrom": [[-9.356, -3.283, 5.5], [-11.287, -8.196, 5.5], [-7.426, 1.63, 5.5], [-11.977, -2.789, 5.998], [-2.83, 2.124, 5.998], [-4.76, -2.789, 5.998], [-9.0, -5.879, 6.497], [-5.138, 3.947, 6.497], [-7.069, -0.966, 6.497], [-6.941, -5.761, 6.634], [-14.158, -5.761, 6.634], [-5.01, -0.848, 6.634], [-10.133, -0.786, 6.986], [-12.064, -5.699, 6.986], [-2.916, -0.786, 6.986], [-8.636, -2.254, 7.172], [-10.567, -7.167, 7.172], [-6.705, 2.659, 7.172], [-14.401, -3.817, 7.468], [-5.253, 1.096, 7.468], [-7.184, -3.817, 7.468], [-12.257, -3.701, 7.834], [-3.11, 1.212, 7.834], [-5.041, -3.701, 7.834], [-10.11, -3.59, 8.128], [-12.04, -8.503, 8.128], [-8.179, 1.324, 8.128], [-12.45, -1.741, 8.697], [-14.381, -6.654, 8.697], [-5.233, -1.741, 8.697], [-8.184, -1.52, 9.16], [-10.115, -6.433, 9.16], [-6.253, 3.393, 9.16], [-12.456, -4.559, 9.782], [-3.309, 0.354, 9.782], [-5.24, -4.559, 9.782], [-10.319, -4.453, 10.05], [-1.171, 0.46, 10.05], [-8.388, 0.46, 10.05], [-15.393, -4.327, 10.329], [-6.248, 0.58, 10.324], [-8.177, -4.344, 10.335], [-6.685, -5.864, 10.63], [-13.91, -5.851, 10.626], [-4.756, -0.95, 10.624], [-10.514, -2.502, 10.986], [-12.45, -7.397, 10.963], [-3.293, -2.501, 10.971], [-8.385, -2.431, 11.214], [-10.317, -7.314, 11.203], [-6.458, 2.49, 11.218], [-8.185, -7.144, 11.46], [-4.331, 2.68, 11.434], [-6.25, -2.261, 11.423], [-8.532, -0.464, 12.004], [-10.491, -5.345, 12.015], [-1.331, -0.442, 11.978], [-6.266, -5.072, 12.591], [-13.497, -5.026, 12.572], [-4.349, -0.126, 12.56], [-8.551, -3.326, 13.262], [-10.489, -8.197, 13.247], [-6.617, 1.61, 13.278], [-13.625, -3.089, 13.429], [-4.489, 1.842, 13.423], [-6.378, -3.121, 13.382], [-11.514, -3.118, 13.814], [-2.382, 1.802, 13.672], [-4.262, -3.154, 13.691], [-10.042, -4.658, 13.945], [-0.884, 0.297, 13.89], [-8.053, 0.225, 13.926], [-8.499, -6.134, 14.432], [-4.661, 3.735, 14.404], [-6.522, -1.248, 14.392], [-11.677, -1.075, 14.421], [-13.64, -6.053, 14.34], [-4.431, -1.18, 14.294], [-9.627, -1.036, 14.708], [-11.626, -5.933, 14.67], [-2.426, -0.989, 14.643], [-18.645, -7.58, 16.637], [-21.439, -7.569, 16.578], [-22.783, -10.012, 16.572], [-24.182, -12.474, 16.683], [-22.605, -5.031, 16.714], [-24.173, -7.55, 16.271], [-25.491, -10.017, 16.768], [-26.79, -12.568, 16.262], [-17.172, -5.171, 16.693], [-25.317, -5.001, 16.944], [-26.788, -7.594, 16.707], [-28.179, -9.929, 16.969], [-29.489, -12.537, 16.633], [-19.902, -5.035, 16.833], [-30.856, -10.055, 16.677], [-21.177, -2.658, 16.652], [-17.241, -6.695, 19.077], [-19.97, -6.711, 19.051], [-21.404, -9.123, 19.093], [-22.796, -11.583, 19.06], [-21.237, -4.229, 19.116], [-22.68, -6.692, 19.001], [-24.056, -9.123, 18.956], [-25.508, -11.62, 19.048], [-26.891, -14.052, 18.985], [-23.931, -4.231, 19.144], [-25.364, -6.719, 19.066], [-26.756, -9.142, 19.155], [-28.188, -11.646, 19.065], [-18.512, -4.239, 19.094], [-29.515, -9.135, 19.15], [-30.889, -11.612, 19.054], [-15.868, -5.854, 21.37], [-18.574, -5.854, 21.37], [-19.991, -8.311, 21.37], [-21.407, -10.768, 21.37], [-19.864, -3.398, 21.37], [-21.28, -5.854, 21.37], [-22.697, -8.311, 21.37], [-24.113, -10.768, 21.37], [-25.53, -13.224, 21.37], [-22.57, -3.398, 21.37], [-23.987, -5.854, 21.37], [-25.403, -8.311, 21.37], [-26.82, -10.768, 21.37], [-28.236, -13.224, 21.37], [-28.109, -8.311, 21.37], [-29.526, -10.768, 21.37], [-18.616, -7.492, 23.637], [-21.323, -7.492, 23.637], [-22.739, -9.949, 23.637], [-24.155, -12.405, 23.637], [-22.612, -5.035, 23.637], [-24.029, -7.492, 23.637], [-25.445, -9.949, 23.637], [-26.862, -12.405, 23.637], [-17.2, -5.035, 23.637], [-25.319, -5.035, 23.637], [-26.735, -7.492, 23.637], [-28.152, -9.949, 23.637], [-29.568, -12.405, 23.637], [-19.906, -5.035, 23.637], [-30.858, -9.949, 23.637], [-21.196, -2.579, 23.637]]}, "structure_relaxed_by_DFT": {"cell_angstrom": [[-5.286, 4.913, 0.0], [-11.078, -9.826, 0.0], [0.0, 0.0, 29.137]], "elements": ["Ta", "Ta", "Ta", "Ta", "Ta", "Ta", "Ta", "Ta", "Ta", "N", "N", "N", "Ta", "Ta", "Ta", "N", "N", "N", "Ta", "Ta", "Ta", "N", "N", "N", "Ta", "Ta", "Ta", "Ta", "Ta", "Ta", "Ta", "Ta", "Ta", "Ta", "Ta", "Ta", "N", "N", "N", "Ta", "Ta", "Ta", "N", "N", "N", "Ta", "Ta", "Ta", "N", "N", "N", "Ta", "Ta", "Ta", "Ta", "Ta", "Ta", "Ta", "Ta", "Ta", "Ta", "Ta", "Ta", "N", "N", "N", "Ta", "Ta", "Ta", "N", "N", "N", "Ta", "Ta", "Ta", "N", "N", "N", "Ta", "Ta", "Ta", "Pt", "Pt", "Pt", "Pt", "Pt", "Pt", "Pt", "Pt", "Pt", "Pt", "Pt", "Pt", "Pt", "Pt", "Pt", "Pt", "Pt", "Pt", "Pt", "Pt", "Pt", "Pt", "Pt", "Pt", "Pt", "Pt", "Pt", "Pt", "Pt", "Pt", "Pt", "Pt", "Pt", "Pt", "Pt", "Pt", "Pt", "Pt", "Pt", "Pt", "Pt", "Pt", "Pt", "Pt", "Pt", "Pt", "Pt", "Pt", "Pt", "Pt", "Pt", "Pt", "Pt", "Pt", "Pt", "Pt", "Pt", "Pt", "Pt", "Pt", "Pt", "Pt", "Pt", "Pt"], "positions_angstrom": [[-9.356, -3.283, 5.5], [-11.287, -8.196, 5.5], [-7.426, 1.63, 5.5], [-11.977, -2.789, 5.998], [-2.83, 2.124, 5.998], [-4.76, -2.789, 5.998], [-9.0, -5.879, 6.497], [-5.138, 3.947, 6.497], [-7.069, -0.966, 6.497], [-6.941, -5.761, 6.634], [-14.158, -5.761, 6.634], [-5.01, -0.848, 6.634], [-10.133, -0.786, 6.986], [-12.064, -5.699, 6.986], [-2.916, -0.786, 6.986], [-8.636, -2.254, 7.172], [-10.567, -7.167, 7.172], [-6.705, 2.659, 7.172], [-14.401, -3.817, 7.468], [-5.253, 1.096, 7.468], [-7.184, -3.817, 7.468], [-12.257, -3.701, 7.834], [-3.11, 1.212, 7.834], [-5.041, -3.701, 7.834], [-10.11, -3.59, 8.128], [-12.04, -8.503, 8.128], [-8.179, 1.324, 8.128], [-12.45, -1.741, 8.697], [-14.381, -6.654, 8.697], [-5.233, -1.741, 8.697], [-8.184, -1.52, 9.16], [-10.115, -6.433, 9.16], [-6.253, 3.393, 9.16], [-12.456, -4.559, 9.782], [-3.309, 0.354, 9.782], [-5.24, -4.559, 9.782], [-10.319, -4.453, 10.05], [-1.171, 0.46, 10.05], [-8.388, 0.46, 10.05], [-15.388, -4.333, 10.299], [-6.246, 0.572, 10.297], [-8.177, -4.345, 10.307], [-6.701, -5.876, 10.612], [-13.923, -5.869, 10.601], [-4.772, -0.96, 10.597], [-10.519, -2.502, 10.976], [-12.45, -7.399, 10.944], [-3.302, -2.499, 10.952], [-8.396, -2.428, 11.195], [-10.326, -7.322, 11.188], [-6.469, 2.49, 11.188], [-8.18, -7.173, 11.432], [-4.337, 2.651, 11.403], [-6.253, -2.282, 11.399], [-8.556, -0.459, 11.975], [-10.515, -5.352, 11.989], [-1.36, -0.448, 11.952], [-6.281, -5.082, 12.572], [-13.506, -5.053, 12.55], [-4.356, -0.148, 12.536], [-8.546, -3.32, 13.225], [-10.494, -8.225, 13.209], [-6.626, 1.606, 13.216], [-13.621, -3.132, 13.377], [-4.499, 1.812, 13.388], [-6.39, -3.13, 13.344], [-11.512, -3.125, 13.822], [-2.394, 1.799, 13.656], [-4.284, -3.144, 13.667], [-10.019, -4.657, 13.894], [-0.883, 0.271, 13.826], [-8.058, 0.236, 13.876], [-8.535, -6.18, 14.362], [-4.687, 3.695, 14.387], [-6.526, -1.25, 14.351], [-11.703, -1.076, 14.406], [-13.668, -6.047, 14.315], [-4.444, -1.17, 14.266], [-9.635, -1.035, 14.658], [-11.636, -5.949, 14.643], [-2.44, -0.989, 14.631], [-18.621, -7.669, 16.586], [-21.427, -7.675, 16.461], [-22.791, -10.096, 16.493], [-24.169, -12.536, 16.621], [-22.573, -5.13, 16.694], [-24.16, -7.623, 16.196], [-25.504, -10.129, 16.706], [-26.735, -12.724, 16.026], [-17.134, -5.282, 16.655], [-25.297, -5.113, 16.897], [-26.764, -7.662, 16.634], [-28.157, -9.988, 16.909], [-29.407, -12.656, 16.464], [-19.869, -5.135, 16.836], [-30.806, -10.201, 16.647], [-21.127, -2.753, 16.629], [-17.229, -6.746, 18.982], [-19.964, -6.776, 18.968], [-21.395, -9.174, 18.984], [-22.782, -11.623, 18.955], [-21.223, -4.275, 19.041], [-22.66, -6.754, 18.903], [-24.043, -9.164, 18.831], [-25.501, -11.658, 18.956], [-26.875, -14.064, 18.87], [-23.915, -4.265, 19.048], [-25.338, -6.773, 18.984], [-26.737, -9.168, 19.055], [-28.175, -11.672, 18.95], [-18.478, -4.259, 18.989], [-29.505, -9.16, 19.05], [-30.866, -11.658, 18.957], [-15.869, -5.857, 21.25], [-18.575, -5.857, 21.25], [-19.992, -8.314, 21.25], [-21.408, -10.77, 21.25], [-19.865, -3.401, 21.25], [-21.282, -5.857, 21.25], [-22.698, -8.314, 21.25], [-24.114, -10.77, 21.25], [-25.531, -13.227, 21.25], [-22.571, -3.401, 21.25], [-23.988, -5.857, 21.25], [-25.404, -8.314, 21.25], [-26.821, -10.77, 21.25], [-28.237, -13.227, 21.25], [-28.11, -8.314, 21.25], [-29.527, -10.77, 21.25], [-18.617, -7.495, 23.516], [-21.324, -7.495, 23.516], [-22.74, -9.952, 23.516], [-24.156, -12.408, 23.516], [-22.614, -5.038, 23.516], [-24.03, -7.495, 23.516], [-25.446, -9.952, 23.516], [-26.863, -12.408, 23.516], [-17.201, -5.038, 23.516], [-25.32, -5.038, 23.516], [-26.736, -7.495, 23.516], [-28.153, -9.952, 23.516], [-29.569, -12.408, 23.516], [-19.907, -5.038, 23.516], [-30.859, -9.952, 23.516], [-21.197, -2.582, 23.516]]}, "notes_on_the_results": {"warnings": ["By PET-MAD's energies of known phases, these two would react, by 0.45 eV an atom. This is their contact before any new phase has grown."]}, "run_times": ["search of a film's placings with PET-MAD (145 atoms): 119 s on 16 vCPUs (AMD EPYC).", "r²SCAN+rVV10 relaxation of a slab, 5 runs (64 to 145 atoms): 59 to 1,035 s each on 16 vCPUs (AMD EPYC, Intel Xeon)."]}